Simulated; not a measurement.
{"title": "A matched pair for the selective deposition of Mo: MoCl₅, with butanal as the inhibitor, on Mo(110) and on HfO₂", "precursor": "MoCl₅ [molybdenum pentachloride]", "inhibitor": "butanal", "co-reactant": "H₂ [hydrogen]", "series": ["Selective deposition: MoCl₅ [molybdenum pentachloride], after each inhibitor, on two surfaces. The first is bare Mo(110), and the second is amorphous HfO₂ with 6.7 OH per nm²", "Selective deposition: MoCl₅ [molybdenum pentachloride], after butanal, on two surfaces. The first is bare Mo(110), and the second is each member in turn"], "method": "Plane-wave PAW DFT, on periodic slabs. Learned potentials quenched any glass and proposed the poses and paths, and r²SCAN+rVV10 refined the lowest, so it gives the structures, bond lengths and charges. The other functionals' energies are single points on those structures, with hybrids only where the slab has a gap. A lower pose or path may exist, and only a few sorts of first reaction were searched. On a layer those were up to three sorts at what is left of the surface, and one attack on the inhibitor.", "known_errors": "Such calculations failed our test of whether they predict a measured selectivity. A kinetic rule, which we fixed beforehand, turned their energies into a call of growth on one surface, on the other, or with no selectivity. It was right for 22 of 50 published cases (44%), where always saying “no selectivity” is right for 25. Of the 25 selective cases it got 6 and had 3 backwards, and it called 9 of the other 25 selective. Where all the functionals agreed it was right for 19 of 38. On 24 further cases it got 11, as does that same guess. This tests the slabs, the energies and that rule together, and says nothing of any one energy's accuracy. The simpler comparisons of rates that are given here weren't tested themselves, and neither they nor the methods' agreement should be read as a forecast of whether or where a film grows. Each surface is one small, ideal patch, which is taken to stay as it is. A rate is that of the most reactive site that was found, however scarce, so a face with few such sites can seem as reactive as one with many. Steps, grain boundaries, dirt, later reactions, the precursor's decomposition in the gas and the growth of nuclei are left out, so a ratio of first steps' rates isn't a film's selectivity. This method's transition states missed our check against measurements: r²SCAN+rVV10 put 18 of 19, mostly of small molecules on silicon and metals, lower against the gas than experiments do, and was off by 0.38 eV on average (76% of their mean size, or 3.7 decades in a rate at 250 °C), and rev-vdW-DF2 by 0.30 eV (59%). A second check judged r²SCAN+rVV10's mean errors by pass marks that we fixed beforehand. Its measurements are mostly of small molecules, and its desorptions mostly of weakly bound ones, near 200 K. The 55 free-energy barriers to desorption from metals were 22% off, mostly too high, which passes, but is no better than guessing one value for all (rev-vdW-DF2 was 30% off, mostly too low, and misses). Without Au and Ag r²SCAN+rVV10's error is 32%, which would miss. The 31 on bare oxides and graphite were 18% off, which passes (rev-vdW-DF2 was 29% off, and misses). The 20 prefactors of desorption were 1.5 decades off, mostly too high, which only just passes, but is no better than guessing one value for all. The 16 free-energy barriers to a first reaction on metals were 26% off, mostly too low, which misses (rev-vdW-DF2 was 26% off, mostly too low, and misses). The 14 free-energy barriers to a layer's decomposition on metals were 51% off, mostly too high, which misses, and is no better than guessing one value for all (rev-vdW-DF2 was 50% off, and misses). The worst was four times too high, in a perfect layer that left its fragments no free site, and 3 more layers gave no value. The 10 chances that a precursor reacts at a collision were 4.2 decades off, too high in 8, which misses, and is no better than guessing one value for all (rev-vdW-DF2 was 4.0 decades off, too high in 8, and misses). About half of those references are our estimates from the dose that saturates a face, whereas the calculation is for its best site. The 12 chances that H₂ or CH₄ reacts at a collision with a metal were 1.6 decades off, too high in 12, which passes (rev-vdW-DF2 was 1.0 decades off, too high in 10, and passes). The 43 full layers' densities were 27% off, which misses. On metals the outcome was right for 42 of 43 molecules that react on heating, and 18 of 27 that leave whole, which misses. Another 5 of its slowest cases hadn't ended. No rate was checked for a precursor of Mo, Ru or Hf, on a native oxide, or for any precursor on a layer.", "definitions": "Energies are electronic ones, in eV, with no zero-point term. A binding energy, a top and a reaction energy count from the surface and the molecule apart, and are negative where they lie lower. A reaction's top is its highest saddle, or what stands in for one, and its products may lie higher still. Its barrier is that top above the whole molecule's bound state, as it's given. No barrier was searched between that state and the gas or a path's start, so the desorption barrier is taken as the binding's size. A reaction's values are those of the site where its path was followed, and its product may lie lower at another. A table of the fastest reaction's rates takes each method's own fastest at each temperature. But on a layer each reaction's way in from the gas was followed too, and gives the top where it's the harder step. A layer's loss counts from the intact layer, with any co-reactant apart. It's that of one of the better-held molecules, so a weaker one may go sooner, and the last ones later. A method that has no value for it is given r²SCAN+rVV10's in the fates. Those and the uptakes are a freshly dosed layer's, before any co-reactant. A star marks what is bound to the surface, and ·H a molecule or ligand that has taken up a hydrogen.", "rates": {"about": "Rates are by transition-state theory, from each named method's energies on r²SCAN+rVV10's structures, with a value for each temperature. The spread is the range of the methods' logarithms. rev-vdW-DF2 and optB88-vdW are close kin, so their agreement shows little. Gases are ideal, with their translation, rigid rotation, symmetry number and spin. Calculated vibrations are r²SCAN+rVV10's harmonic ones, of the whole molecule and of the surface's light atoms that it engages. A small imaginary one counts as real, and any under 50 cm⁻¹ is raised to that. Vibrations from the clean face are r²SCAN+rVV10's harmonic ones for the same sort of state without the inhibitor, so they leave out any entropy that crowding takes. Estimated vibrations come from a rule of ours, which turns a gas's rigid motions into soft vibrations and is fitted to calculated ones, so their prefactors are only typical ones. On 919 calculated states, most of them outside that fit, it misses the free energy's thermal part by 12% on average (about 13-fold in a rate at 280 °C), and by far more with bulky ligands, so it's shifted to match a like calculated state where there is one. Every site is taken to cover 0.2 nm², to match the calculated one, to ignore its neighbours and to trap each molecule that strikes it while it's empty. Desorption follows from that by detailed balance. “At once” marks a constant over kT/h, about 10¹³ s⁻¹, where this theory fails and no spread is given. A reaction's rate is how fast an unreacted site is converted for good, if that were its only reaction. A product can fall back until its by-product leaves, or until a further step uses it up, which is assumed to take a second. Only the time that a site spends unreacted is counted, unless a reaction's note says otherwise, so a rate can exceed that step's. A reaction with no barrier, whose product lies below the bound molecule, is taken straight from the gas, with no wait as that molecule, so its rate is an upper limit. A layer's group that leaves as a molecule counts as lost only once it's in the gas. An H atom that splits off an arriving molecule on a metal is assumed not to return. The rate includes the wait for a molecule, so it can't exceed the collisions, and methods that all reach that limit may still differ on the barrier. Tunnelling, other conformers and a weakly bound molecule's free gliding are left out, so the spread isn't the whole error. These are single steps on an ideal face, and not rates of growth.", "celsius": [250, 400, 550], "pressures_Pa": {"precursor": 10, "inhibitor": 100, "co-reactant": 100}}, "surfaces": {"Mo(110)": {"is": "bare Mo(110)", "work_function_eV": {"r²SCAN+rVV10": 4.74}}, "HfO₂": {"is": "amorphous HfO₂ with 6.7 OH per nm²", "note": "This is one patch of 1.2 nm² of one glass, whose sites differ from each other and from other patches'.", "slab's_band_edges_from_the_vacuum_eV": {"r²SCAN+rVV10": {"highest_filled": -5.69, "lowest_empty": -1.4}, "HSE06-D3(BJ)": {"highest_filled": -6.39, "lowest_empty": -1.07}}}}, "precursor_on_the_clean_surfaces": {"Mo(110)": {"cell": "1.12 nm², 64 atoms before the gas, 3×3 k-points and 510 eV", "doubts": ["Some of these results are doubtful; see the notes after them."], "whole_molecule": {"held_by": "4 bonds between its Mo and the face's Mo and 8 bonds between its Cl and the face's Mo", "shortest_distances_Å": {"its Mo to the face's Mo": 2.58, "its Cl to the face's Mo": 2.41}, "its_most_stretched_bond": "Mo–Cl, by 16%", "bader_charge_of_the_bound_molecule_e": -1.8, "binding_energy_eV": {"r²SCAN+rVV10": -6.78, "rev-vdW-DF2": -6.31, "optB88-vdW": -6.23, "spread": "0.55 eV (8%)"}, "vibrations": "calculated", "desorption": {"log10_prefactor_per_second_at_400_C": 17.4, "log10_rate_constant_per_second": {"r²SCAN+rVV10": [-46.6, -32.3, -23.3], "rev-vdW-DF2": [-42.0, -28.8, -20.4], "optB88-vdW": [-41.3, -28.2, -19.9], "spread": [5.3, 4.1, 3.4]}}}, "fastest_reaction_by_r²SCAN+rVV10_at_400_C": {"equation": "MoCl₅ → MoCl₄* + Cl*", "doubts": ["Some of these results are doubtful; see the notes after them."], "sort": "scission of its Mo–Cl bond", "bader_charge_of_the_gas's_atoms_at_its_end_e": -2.19, "reaction_energy_eV": {"r²SCAN+rVV10": -7.56, "rev-vdW-DF2": -6.98, "optB88-vdW": -6.85, "spread": "0.71 eV (9%)"}, "vibrations": "calculated", "notes_on_the_results": {"doubts": ["No barrier was found on the path to its product, so its rate is an upper limit."]}}, "notes_on_the_results": {"doubts": ["The search for poses also met a reacted state (MoCl₅ → MoCl₃* + Cl* + Cl*) at about -7.7 eV in r²SCAN+rVV10, below the bound molecule and every product on the surface that is given. No path to it is given, so the molecule may be held more firmly than these values and rates suggest."]}}, "HfO₂": {"cell": "1.19 nm², 105 atoms before the gas, 1×1 k-points and 540 eV", "doubts": ["Some of these results are doubtful; see the notes after them."], "whole_molecule": {"held_by": "1 bond between its Mo and the face's O, 2 bonds between its Cl and the face's Hf and 2 hydrogen bonds between its Cl and the face's H", "shortest_distances_Å": {"its Mo to the face's O": 1.77, "its Cl to the face's Hf": 2.7, "its Cl to the face's H": 2.26}, "its_most_stretched_bond": "Mo–Cl, by 14%", "bader_charge_of_the_bound_molecule_e": -0.58, "binding_energy_eV": {"r²SCAN+rVV10": -2.93, "rev-vdW-DF2": -2.46, "optB88-vdW": -2.71, "HSE06-D3(BJ)": -3.1, "ωB97M-V": -3.12, "spread": "0.66 eV (23%)"}, "vibrations": "calculated", "desorption": {"log10_prefactor_per_second_at_400_C": 17.8, "log10_rate_constant_per_second": {"r²SCAN+rVV10": [-9.3, -3.2, 0.6], "rev-vdW-DF2": [-4.7, 0.4], "optB88-vdW": [-7.1, -1.5, 2.0], "HSE06-D3(BJ)": [-10.8, -4.4, -0.4], "ωB97M-V": [-11.0, -4.6, -0.5]}}}, "fastest_reaction_by_r²SCAN+rVV10_at_400_C": {"equation": "O–H* + MoCl₅ → O–MoCl₄* + HCl", "doubts": ["Some of these results are doubtful; see the notes after them."], "sort": "exchange of its Cl with the face's O–H", "lengths_at_its_top_Å": {"O–H, parting": 2.71, "H–Cl, forming": 1.29, "Mo–O, forming": 1.71}, "reaction_energy_with_the_by_product_in_the_gas_eV": {"r²SCAN+rVV10": -1.57, "rev-vdW-DF2": -1.34, "optB88-vdW": -1.49, "HSE06-D3(BJ)": -1.96, "ωB97M-V": -1.87, "spread": "0.62 eV (39%)"}, "the_same_with_the_product_settled_to_a_lower_form_which_the_rates_do_not_use_eV": {"r²SCAN+rVV10": -2.19, "rev-vdW-DF2": -1.84, "optB88-vdW": -2.0, "HSE06-D3(BJ)": -2.39, "ωB97M-V": -2.46, "spread": "0.62 eV (28%)"}, "desorption_barrier_of_the_by_product_eV": {"r²SCAN+rVV10": 0.6, "rev-vdW-DF2": 0.53, "optB88-vdW": 0.63, "HSE06-D3(BJ)": 0.62, "ωB97M-V": 0.54, "spread": "0.10 eV (17%)"}, "vibrations": "calculated and estimated", "notes_on_the_results": {"doubts": ["Its saddle is very loose, or another motion's."]}}, "other_reactions": [{"r²SCAN+rVV10": {"reaction_energy_eV": -3.57}}], "notes_on_the_results": {"doubts": ["The face has rearranged under the bound molecule, in that 1 of its Hf–O and 1 of its O–H bonds parted. The binding includes that, and no barrier to it was searched for.", "D3's coefficients for Mo switch near these structures, by a step of about 0.10 eV for each such atom, so HSE06-D3(BJ)'s values are less sure."]}}}, "inhibitor_on_the_clean_surfaces": {"Mo(110)": {"cell": "1.12 nm², 64 atoms before the gas, 3×3 k-points and 540 eV", "whole_molecule": {"held_by": "2 bonds between its O and the face's Mo and 4 bonds between its C and the face's Mo", "shortest_distances_Å": {"its O to the face's Mo": 2.08, "its C to the face's Mo": 2.26}, "its_most_stretched_bond": "C–O, by 18%", "bader_charge_of_the_bound_molecule_e": -1.02, "binding_energy_eV": {"r²SCAN+rVV10": -2.6, "rev-vdW-DF2": -2.31, "optB88-vdW": -2.25, "spread": "0.35 eV (13%)"}, "vibrations": "calculated", "desorption": {"log10_prefactor_per_second_at_400_C": 18.4, "log10_rate_constant_per_second": {"r²SCAN+rVV10": [-6.2, -0.7, 2.7], "rev-vdW-DF2": [-3.4, 1.5, 4.5], "optB88-vdW": [-2.9, 1.9, 4.9], "spread": [3.3, 2.6, 2.2]}}}, "fastest_reaction_by_r²SCAN+rVV10_at_400_C": {"equation": "butanal → C₄H₇O* + H*, by C–H scission", "doubts": ["Some of these results are doubtful; see the notes after them."], "sort": "scission of one of its C–H bonds", "lengths_at_its_top_Å": {"C–H, parting": 1.58}, "bader_charge_of_the_gas's_atoms_at_its_end_e": -1.55, "reaction_energy_eV": {"r²SCAN+rVV10": -2.87, "rev-vdW-DF2": -2.55, "optB88-vdW": -2.48, "spread": "0.39 eV (14%)"}, "vibrations": "calculated", "log10_prefactor_per_second_at_400_C": 13.2, "notes_on_the_results": {"doubts": ["By r²SCAN+rVV10 at 400 °C its H could return within a second, so its rate holds only if that H is carried off."]}}}, "HfO₂": {"cell": "1.19 nm², 105 atoms before the gas, 1×1 k-points and 540 eV", "whole_molecule": {"held_by": "1 bond between its O and the face's Hf", "shortest_distances_Å": {"its O to the face's Hf": 2.38}, "bader_charge_of_the_bound_molecule_e": 0.0, "binding_energy_eV": {"r²SCAN+rVV10": -1.22, "rev-vdW-DF2": -1.01, "optB88-vdW": -1.24, "HSE06-D3(BJ)": -1.23, "ωB97M-V": -1.28, "spread": "0.27 eV (22%)"}, "vibrations": "calculated", "desorption": {"log10_prefactor_per_second_at_400_C": 17.5, "log10_rate_constant_per_second": {"r²SCAN+rVV10": [7.1, 9.4, 10.9], "rev-vdW-DF2": [9.1, 11.0, 12.2], "optB88-vdW": [7.0, 9.3, 10.8], "HSE06-D3(BJ)": [7.0, 9.4, 10.9], "ωB97M-V": [6.5, 9.0, 10.5], "spread": [2.6, 2.0, 1.7]}}}, "fastest_reaction_by_r²SCAN+rVV10_at_400_C": {"equation": "butanal → C₄H₇O* + H*, as an enolate", "doubts": ["Some of these results are doubtful; see the notes after them."], "sort": "loss of a proton from the carbon next to its C=O", "lengths_at_its_top_Å": {"C–H, parting": 1.37, "H–O, forming": 1.28, "O–Hf, forming": 2.19}, "bader_charge_of_the_gas's_atoms_at_its_end_e": -0.1, "reaction_energy_eV": {"r²SCAN+rVV10": -0.99, "rev-vdW-DF2": -0.76, "optB88-vdW": -0.91, "HSE06-D3(BJ)": -1.02, "ωB97M-V": -0.86, "spread": "0.26 eV (26%)"}, "vibrations": "calculated", "log10_prefactor_per_second_at_400_C": 12.6, "notes_on_the_results": {"doubts": ["By r²SCAN+rVV10 at 400 °C its product mostly falls back, so its rate rests on the assumed further step, and would be higher if that is quicker.", "Its reaction energy is that of a lower form of the product, to which no way was calculated."]}}, "other_reactions": [{"equation": "butanal → butanal*, bound by its C and its O", "r²SCAN+rVV10": {"reaction_energy_eV": -0.92}, "notes_on_the_results": {"doubts": ["At 400 °C its product mostly falls back."]}}, {"equation": "O–H* + butanal → O–(butanal·H)*", "r²SCAN+rVV10": {"reaction_energy_eV": -0.75}, "notes_on_the_results": {"doubts": ["At 400 °C its product mostly falls back.", "A neighbouring proton served, and at the path's end its group hasn't got the reacting group's own in return."]}}]}}, "inhibitor_layers": {"Mo(110)": {"form": "a layer of C₄H₇O from butanal, held by O–Mo and C–Mo bonds (butanal → C₄H₇O* + ½ H₂)", "molecules_in_the_cell": 9, "molecules_per_nm2": 5.9, "height_Å": 5.9, "bonds_to_the_face": {"C–Mo": {"for_each_molecule": 2.0, "mean_Å": 2.39}, "O–Mo": {"for_each_molecule": 2.4, "mean_Å": 2.19}}, "share_of_the_face_hidden_from_above": 1.0, "widest_opening_from_above_Å": 0.3, "widest_opening_with_one_missing_Å": 0.4, "energy_of_adding_the_first_eV": {"r²SCAN+rVV10": -2.38, "rev-vdW-DF2": -2.19, "optB88-vdW": -2.13, "spread": "0.25 eV (11%)"}, "loss_by_H₂": {"equation": "C₄H₇O* + H₂ → butanal + H*", "doubts": ["Some of these results are doubtful; see the notes after them."], "reaction_energy_with_the_by_product_in_the_gas_eV": {"r²SCAN+rVV10": 0.95, "rev-vdW-DF2": 0.86, "optB88-vdW": 1.01, "spread": "0.15 eV (16%)"}, "vibrations": "calculated", "log10_rate_per_molecule_per_second": {"r²SCAN+rVV10": [-3.7, -1.8, -0.6], "rev-vdW-DF2": [-4.6, -2.5, -1.1], "optB88-vdW": [-3.6, -1.7, -0.5], "spread": [1.0, 0.8, 0.6]}, "notes_on_the_results": {"doubts": ["Its saddle is very loose, or another motion's.", "This is of H₂'s binding. No bound state of the whole molecule was found.", "The layer is crowded, in that its weakest molecule gains 1.8 eV less than a lone one in r²SCAN+rVV10. Any one molecule's loss can relieve that, so a fast loss may only thin the layer."]}}}, "HfO₂": {"no_layer": "No layer was built, since by r²SCAN+rVV10 the whole molecule leaves within a second even at 100 °C, and no reaction that was found would leave a lasting product within an hour at 1 kPa and up to 400 °C."}}, "precursor_on_a_layer_with_one_molecule_missing": {"Mo(110)": {"cell": "1.54 nm², with 184 atoms in the slab and its layer, 2×2 k-points and a cutoff of 540 eV", "doubts": ["Some of these results are doubtful; see the notes after them."], "whole_molecule": {"held_by": "the charge that it has traded with the surface, with no bond or hydrogen bond, going by distances", "shortest_distances_Å": {"its Cl to an inhibitor's H": 2.66}, "height_of_its_Mo_above_the_undisturbed_layer's_highest_heavy_atom_Å": 1.1, "bader_charge_of_the_bound_molecule_e": -0.81, "binding_energy_eV": {"r²SCAN+rVV10": -1.83, "rev-vdW-DF2": -1.4, "optB88-vdW": -1.67, "spread": "0.43 eV (23%)"}, "vibrations": "estimated", "desorption": {"log10_prefactor_per_second_at_400_C": 16.8, "log10_rate_constant_per_second": {"r²SCAN+rVV10": [0.6, 4.2, 6.5], "rev-vdW-DF2": [4.7, 7.5, 9.1], "optB88-vdW": [2.2, 7.5]}}}, "fastest_reaction_by_r²SCAN+rVV10_at_400_C": {"doubts": ["Some of these results are doubtful; see the notes after them."], "sort": "scission of its Mo–Cl bond", "reaction_energy_eV": {"r²SCAN+rVV10": -2.86, "rev-vdW-DF2": -2.04, "optB88-vdW": -2.21, "spread": "0.82 eV (29%)"}, "vibrations": "from the clean face and estimated", "log10_prefactor_per_second_at_400_C": 12.4, "notes_on_the_results": {"doubts": ["A constrained structure stands in for its transition state, so its rate is rough.", "Its top is a structure with the whole precursor held where its way in between the inhibitors was hardest in the learned potential. That top, and so the barrier, are those of getting in between the inhibitors, and not of the change in bonds.", "The search moved inhibitors by up to 1.9 Å across the face, and the energies include that. No barrier to those moves was calculated, so the layer may block more than this shows.", "Other bonds changed too, or an inhibitor was pushed up, and the energies include that."]}}, "notes_on_the_results": {"doubts": ["The bound precursor is partly or wholly an ion, with no bond to the face or the layer. Such ions repel, so this binding holds only for about one to a cell, and doesn't show that they would fill the sites. No hybrid checked that transfer of charge, which semilocal functionals tend to overstate."]}}}, "comparison": {"about": "These are calculated steps on ideal slabs, and no forecast of whether or where a film grows, even where the methods agree. A rule that we built on such steps called 22 of 50 published cases of selective deposition rightly (44%), where always saying “no selectivity” gets 25. What follows comes from the same states as the rates above. The precursor's uptake is how often an empty site gains it for at least a second. Where the bound molecule stays that long, every collision is assumed to count, less any that a calculated saddle before that state turns back. Otherwise it's the collisions times the chance of its likeliest reaction that leaves its central atom there. It has a range where a product can fall back or carry that atom off, or where the whole molecule, if it ignored its neighbours, would fill most sites but leaves within a second, as the further step that uses that state up takes a second or no time. Where r²SCAN+rVV10 has a by-product leave within that second, its calculated exit is the further step, and gives no range. By our own criterion the inhibitor stays where a lone molecule takes the layer's form within 100 s at 100 Pa, and then can't return to the gas within a second. A form that loses an H to a metal, or an acidic one to a bare metallic nitride's N or a metal's adsorbed O (whose hop to the metal is assumed), stays instead unless it's over 0.2 eV uphill in free energy, with that H adsorbed or gone as H₂ at 0.1 Pa, and always where we lack the H's energy. The layer is then taken to be complete, unless heat removes one of its molecules, or takes one over the top of a scission on a metal (other than a β hydrogen's), within a second, which may only thin it, and the precursor then has no rate. Nor has it where a form that wouldn't last crosses such a top, or loses one of two fragments other than H, sooner than it returns to the gas. Otherwise, where no form stays the surface is taken to be clean, though a few molecules may still break there, and where only another form does, whose layer wasn't calculated, the precursor has no rate. A layer is full by our own cut-off on what a further molecule gains, and a missing molecule's site is as it was before the inhibitor came. Further bonds, cross-links and reactions of a molecule's leftover ligands are left out, and only a few sorts of loss were searched. A form that has given off a by-product is assumed not to return, though on a hydroxylated oxide it might, by taking a neighbouring OH's proton.", "the_inhibitor's_fate": {"Mo(110)": {"note": "These leave out its decomposition, which has no calculated rate.", "r²SCAN+rVV10": ["stays unless it decomposes", "stays but may not fill its layer", "stays but may not fill its layer"], "rev-vdW-DF2": ["stays but may not fill its layer", "stays but may not fill its layer", "stays but may not fill its layer"], "optB88-vdW": ["stays but may not fill its layer", "stays but may not fill its layer", "stays but may not fill its layer"]}, "HfO₂": {"r²SCAN+rVV10": ["doesn't stay", "doesn't stay", "doesn't stay"], "rev-vdW-DF2": ["doesn't stay", "doesn't stay", "doesn't stay"], "optB88-vdW": ["doesn't stay", "doesn't stay", "doesn't stay"], "HSE06-D3(BJ)": ["doesn't stay", "doesn't stay", "doesn't stay"], "ωB97M-V": ["doesn't stay", "doesn't stay", "doesn't stay"]}}, "log10_of_the_precursor's_uptake_on_Mo(110)_over_that_on_HfO₂": {"without the inhibitor": {"r²SCAN+rVV10": [0.0, 0.0, 0.0], "rev-vdW-DF2": [0.0, 0.0, 0.0], "optB88-vdW": [0.0, 0.0, 0.0], "spread": [0.0, 0.0, 0.0]}}, "at_400_C": {"the inhibitor": "By r²SCAN+rVV10, on Mo(110) the inhibitor stays but may not fill its layer, and on HfO₂ it doesn't stay. On Mo(110) H₂ removes a better-held molecule of the layer in very roughly 10^2 s (C₄H₇O* + H₂ → butanal + H*, +0.9 eV), which may only thin it, as it's crowded. What that leaves can differ from the calculated gap. On Mo(110) the full layer's free energy is about 0.4 eV a cell above that of 6 of its 9 molecules, with its by-product at 0.1 Pa, so it may not fill. On Mo(110) no rate is given for the layer's loss by heat. On HfO₂ the inhibitor might stay by a reaction that was only partly calculated. The film's own surface is like Mo(110), so in this model further doses of the inhibitor would fare on the film as they do there.", "without the inhibitor": "By r²SCAN+rVV10, on Mo(110) the precursor binds by 6.8 eV and stays, and is assumed to be taken up at every collision, which is an upper limit, as any barrier on its way in is left out. On HfO₂ the precursor binds by 2.9 eV and stays, and is assumed to be taken up at every collision, which is an upper limit, as any barrier on its way in is left out. On HfO₂ the face has to rearrange to reach its bound state. Its calculated uptake is within tenfold on the two by all 3 methods. It's over 1 s⁻¹ on both by all 3 methods."}}}